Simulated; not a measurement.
{"formula": "NiCu", "space_group": "P6_3/mmc", "property": "pair of antisites", "of": {"defect": "Cu and Ni on each other's sites", "charge": 0}, "method": {"name": "r²SCAN supercell, relaxed in a fixed cell", "program": "dft", "known_error": "It wasn't checked against measurement; in our tests larger cells changed it by up to 0.52 eV, and may change it by more where the two atoms aren't neighbours or leave their sites."}, "notes": ["Two nearby atoms of unlike elements, from among Cu and Ni, were exchanged in an antiferromagnetic supercell of 64 atoms that repeats every 9.6 Å, and all atoms were relaxed in the fixed cell."], "caution": "Some of these results are doubtful; see the notes after them.", "values": {"energy_to_exchange_two_nearby_atoms_eV": 0.09}, "structure": {"cell": {"a": 2.478, "c": 8.193}, "sites": [["Ni", "2c", "1/3", "2/3", 0.25], ["Cu", "2a", 0, 0, 0]], "relaxed_in": "r²SCAN", "starting_structure": "a calculated one from the Alexandria database"}, "ground_state": {"method": "r²SCAN", "program": "dft", "energy_above_hull_meV_per_atom": 49, "magnetic_order": "antiferromagnetic", "kind_of_order_is_decided_in_this_method": false}, "notes_on_the_results": {"notes": ["Those differ slightly, which adds to the error of any difference between the runs, and can by itself fail a check.", "The pair is Cu–Ni (2.50 Å), whose exchange takes 0.09 eV.", "The mean distance to the atoms that were nearest to each site goes from 2.49 to 2.48 Å with Ni on Cu's site (5 Ni and 7 Cu) and from 2.49 to 2.50 Å with Cu on Ni's site (7 Ni and 5 Cu).", "The exchanged atoms' moments: Ni +0.6 μB, against −0.5 on its own site. Each is counted in a sphere whose size follows the atom's shortest bond, so part of a change can come from that. It has a net moment of 1.88 μB.", "The final run's finer k-points raised the swap's energy by 0.09 eV, which is included. A learned potential (PET-OMat) gave DFT its first guess, and found no other low minimum by pushing the atoms around this pair, leaving aside any in which it goes back.", "The remaining notes are on the crystal's structure and ground state.", "Another structure of this formula, one from the Materials Project in space group R-3m, lies 10 meV per atom below the crystal.", "The magnetic order is undecided, since the lowest states are too close to rank with confidence. DFT often gives a metal weak moments that the real one lacks, so this one's may not be real."]}, "run_times": {"this_property": ["The learned potential PET-OMat, relaxations of a supercell with an antisite pair (64 atoms, 1 defect position): 34 s on 16 vCPUs (AMD EPYC).", "r²SCAN relaxation in a fixed cell, with its SCF unconverged (64 atoms, 3×3×3 k-mesh, spin-polarised): 52 min on 16 vCPUs (AMD EPYC).", "r²SCAN relaxation in a fixed cell (64 atoms, 3×3×3 k-mesh, spin-polarised, 4 steps): 57 min on 32 vCPUs (AMD EPYC).", "r²SCAN single point, 3 runs (64 atoms, 3×3×3 k-mesh, spin-polarised): 3.2 to 5.7 min each on 16 vCPUs (AMD EPYC), summing to 13 min.", "r²SCAN single point, 2 runs (4 atoms, spin-polarised): 11 s (432 k-points) and 58 s (3,456 k-points) on 4 vCPUs (AMD EPYC).", "r²SCAN single point (64 atoms, 6×6×6 k-mesh, spin-polarised): 11 min on 32 vCPUs (Intel Xeon).", "r²SCAN relaxation in a fixed cell (64 atoms, 3×3×3 k-mesh, spin-polarised, 4 steps): 4.1 min on 16 vCPUs (AMD EPYC).", "Together these used 55 vCPU-hours.", "Its runs, timed or not, include those on the perfect crystal."]}}